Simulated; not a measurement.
{"formula": "C18H15AgN4O4", "space_group": "P-1", "property": "Seebeck coefficient against doping and temperature", "of": {"carriers": "holes"}, "method": {"name": "Boltzmann equation at a constant relaxation time, on r²SCAN's bands with spin–orbit coupling and without rVV10", "program": "The DFT code and BoltzTraP2 26.3.1", "known_error": "In our only tests with gaps over 1 eV in r²SCAN, on three oxides and TiCoSb, whose gaps reach 2.2 eV, it fell short of all 14 measured coefficients, typically by a third. Our checks add no k-points between the lines that a note describes, so a value can occasionally be off by several times what they show, above all where many bands cross near an edge, as in a supercell."}, "notes": ["Each mass is that of one parabolic band with as many holes and the same conductivity or Seebeck coefficient.", "While one sign of carrier conducts, the coefficient depends on how the relaxation time changes with energy, and not on its length. The second set of values has scattering in proportion to the density of states, which in doped crystals missed measurements by more, nearly always falling short, and sometimes had the wrong sign.", "The highest power factor is sought among the dopings of 10¹⁷ to 10²¹ per cm³ that give the coefficient the carriers' own sign, and leave the Fermi level within 0.5 eV of the gap.", "Doping only moves the Fermi level in the static crystal's bands, which is crude at 10²¹ per cm³. Phonon drag and polarons are left out, and whether the crystal can be so doped or so heated isn't calculated.", "The remaining notes are on the crystal's structure and ground state.", "r²SCAN+rVV10 puts Cu's and Ag's filled d levels too high, so such a compound's gap is typically 0.6 to 1.1 eV too narrow, and can close."], "caution": "Some of these results are doubtful; see the notes after them.", "values": {"net_doping_per_cm3": [1e+18, 1e+19, 1e+20, 1e+21], "seebeck_coefficient_microvolt_per_K": {"300 K": [697, 498, 300, 96], "600 K": [720, 522, 322, 109], "900 K": [728, 529, 329, 115]}, "seebeck_coefficient_with_scattering_by_density_of_states_microvolt_per_K": {"300 K": [648, 449, 252, 57], "600 K": [697, 498, 299, 88], "900 K": [713, 515, 315, 103]}, "seebeck_coefficient_by_axis_microvolt_per_K": {"best conducting": {"300 K": [705, 507, 308, 102], "600 K": [724, 525, 326, 112], "900 K": [729, 530, 330, 116]}, "second": {"300 K": [675, 477, 279, 78], "600 K": [710, 512, 312, 100], "900 K": [724, 526, 326, 115]}, "third": {"300 K": [667, 469, 270, 66], "600 K": [703, 505, 305, 92], "900 K": [719, 521, 321, 109]}}, "conductivity_over_relaxation_time_1e18_per_ohm_m_s": {"300 K": [0.0023, 0.023, 0.22, 1.6], "600 K": [0.0011, 0.011, 0.11, 0.86], "900 K": [0.00075, 0.0074, 0.073, 0.58]}, "conductivity_over_relaxation_time_by_axis_1e18_per_ohm_m_s": {"best conducting": {"300 K": [0.005, 0.05, 0.49, 3.8], "600 K": [0.0026, 0.026, 0.25, 2.0], "900 K": [0.0017, 0.017, 0.17, 1.4]}, "second": {"300 K": [0.0015, 0.015, 0.14, 0.92], "600 K": [0.00066, 0.0066, 0.064, 0.47], "900 K": [0.00042, 0.0042, 0.041, 0.31]}, "third": {"300 K": [0.00034, 0.0034, 0.032, 0.19], "600 K": [0.00014, 0.0014, 0.013, 0.095], "900 K": [8.6e-05, 0.00086, 0.0083, 0.063]}}, "fermi_level_below_the_valence_band_top_eV": {"300 K": [-0.16, -0.1, -0.04, 0.03], "600 K": [-0.38, -0.26, -0.14, -0.01], "900 K": [-0.6, -0.42, -0.24, -0.04]}, "conductivity_mass_in_electron_masses": {"300 K": [12, 12, 13, 17], "600 K": [25, 25, 25, 33], "900 K": [38, 38, 39, 49]}, "seebeck_mass_in_electron_masses": {"300 K": [4.8, 4.8, 4.7, 3.4], "600 K": [2.9, 2.9, 2.8, 2.0], "900 K": [2.0, 2.0, 2.0, 1.4]}, "highest_power_factor_over_relaxation_time_1e10_W_per_m_K2_s": {"300 K": 2.6, "600 K": 1.6, "900 K": 1.1}, "doping_at_that_power_factor_per_cm3": {"300 K": 3e+20, "600 K": 4e+20, "900 K": 4e+20}, "seebeck_coefficient_at_that_power_factor_microvolt_per_K": {"300 K": 197, "600 K": 206, "900 K": 205}, "gap_of_these_bands_eV": 3.25}, "structure": {"cell": {"a": 6.231, "b": 7.929, "c": 8.478, "alpha": 75.49, "beta": 82.1, "gamma": 90.38}, "sites": [["Ag", "1a", 0, 0, 0], ["C", "2i", 0.1584, 0.2018, 0.272], ["C", "2i", 0.2019, 0.2992, 0.1093], ["C", "2i", 0.2282, 0.4146, 0.6608], ["C", "2i", 0.3114, 0.7256, 0.1601], ["C", "2i", 0.3057, 0.0826, 0.3422], ["C", "2i", 0.3992, 0.2745, 0.0209], ["C", "2i", 0.4068, 0.4802, 0.7401], ["C", "2i", 0.4514, 0.843, 0.9084], ["C", "2i", 0.4975, 0.9418, 0.7461], ["O", "2i", 0.156, 0.5406, 0.5551], ["O", "2i", 0.1654, 0.261, 0.6978], ["N", "2i", 0.2712, 0.8386, 0.0252], ["N", "2i", 0.4938, 0.3469, 0.8609], ["H", "1g", 0, 0.5, 0.5], ["H", "2i", 0.0082, 0.219, 0.3462], ["H", "2i", 0.0863, 0.3886, 0.0542], ["H", "2i", 0.2048, 0.6939, 0.2759], ["H", "2i", 0.2626, 0.007, 0.4683], ["H", "2i", 0.342, 0.582, 0.7972], ["H", "2i", 0.3849, 0.0368, 0.695], ["H", "2i", 0.4607, 0.4576, 0.3552]], "relaxed_in": "r²SCAN+rVV10", "starting_structure": "a measured one from the Crystallography Open Database"}, "ground_state": {"method": "r²SCAN+rVV10", "program": "dft", "energy_above_hull_meV_per_atom": 202, "magnetic_order": "none"}, "notes_on_the_results": {"notes": ["The holes are so heavy that they may hop rather than move in bands, which the calculation assumes.", "The bands have a gap of 3.25 eV, against a gap of 3.27 eV without spin–orbit coupling.", "Within 0.3 eV of their top, the valence bands have maxima at the zone-boundary point k = (0.5, −0.5, 0) (one valley). Here k is in the reciprocal axes of the conventional cell. Valleys with a barrier of under 15 meV between them count as one. Where two bands cross, the interpolation can make the crossing look like a valley.", "The sums count the calculated bands' states within 1.2 eV of the band edges, with BoltzTraP2's limit on the Fermi function's argument (fd._FD_XMAX) set to 60. For the second set, our script finds the mean squared velocity at each energy in bins of 0.005 meV, on up to eight randomly shifted k-meshes.", "BoltzTraP2 interpolated the bands from 242 k-points that symmetry leaves distinct, and misses further points near the edges by about 1 meV. The crystal's lattice planes lie up to 8.1 Å apart, so each k-point near a band edge was put on a line of 16 across the zone, at right angles to those planes. As a check, the sums were repeated with lines of half as many, and with a Fourier series that is smoother from one line to the next, each time with other random shifts. That changes the given tables of Seebeck coefficients and conductivities by 1% or less, with a coefficient's size taken as at least 86 μV/K and at most 500.", "The values without an axis are for grains of all orientations side by side. In so low a symmetry the axes are the conductivity's principal ones, which are found anew at each doping and temperature. It can conduct under 5% as well along the third as it does at best, so the coefficient there is of little use.", "The remaining notes are on the crystal's structure and ground state.", "Its volume ends 6% smaller than in the measured structure from which it began. The calculation leaves out thermal and zero-point expansion."]}, "run_times": {"this_property": ["r²SCAN single point, 2 runs (42 atoms): 7 s (24 k-points) and 15 s (96 k-points) on 16 vCPUs (AMD EPYC).", "r²SCAN single point with band energies, 3 runs (42 atoms, 24 k-points): from 8 s (bands at 30 k-points) to 19 s (bands at 106 k-points) on 16 vCPUs (AMD EPYC), summing to 41 s.", "r²SCAN+SOC single point with band energies, 2 runs (42 atoms, 24 k-points): 81 s (bands at 50 k-points) and 84 s (bands at 66 k-points) on 16 vCPUs (Intel Xeon).", "r²SCAN+SOC single point with band energies (42 atoms, 24 k-points, bands at 172 k-points): 3.2 min on 16 vCPUs (Intel Xeon).", "BoltzTraP2, band interpolation and Boltzmann transport, 3 runs (42 atoms, 9 bands): from 11 s (122 irreducible k-points) to 13 s (242 irreducible k-points) on 4 vCPUs (AMD EPYC), summing to 36 s.", "BoltzTraP2, band interpolation and search for valleys (42 atoms, 9 bands, 76 irreducible k-points): 2 s on 4 vCPUs (AMD EPYC).", "Together these used 1.9 vCPU-hours."]}}